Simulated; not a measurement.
{"material": "amorphous SiO₂/largely crystalline HfO₂ with an oxide layer of 50% Mg and 50% V, at 3.6×10¹⁴ cations/cm²", "family": "thinner and thicker dipole layers between amorphous silica and largely crystalline hafnia", "design": {"dopant": "V", "codopant": "Mg", "share": 50, "cations": 4}, "added_cations_1e14_per_cm2": {"Mg": 1.81, "V": 1.81}, "method": "Learned potentials made this structure. NEP89 quenched the two films, and PET-MAD relaxed them, and then, with every mass set to 25 u, melted the middle of the stack at 5000 K, held it at 3200 K for 4.5 ps, cooled it to 1400 K in 9 ps and then to 100 K, and relaxed it. r²SCAN at 500 eV (PAW, Γ point, dipole correction) then relaxed it for up to 12 steps, towards 0.12 eV/Å. Atoms tagged 0 stayed where the potentials put them, and those tagged 2 moved as one body. The undoped stacks' and crystalline oxides' values were calculated beforehand in the DFT code, with the same PAW files. A threshold shift is the vacuum step of a blank, which is the same stack with a layer of HfO₂, less this stack's. The blank's layer has as many cations as this one. What HSE06 adds to the blank is taken from a blank with eight. No cell was tested for whether bonds still join the silica to the hafnia.", "check_against_measurements": "At this dose the method failed its check. With La, Al and Y, mean shifts from the blank were 0.165 V off, where predicting no shift gives 0.166, though the three came out in the measured order. From the stack with no layer, which wasn't the check's zero, they were 0.05 V off. The measured values were interpolated or scaled from other doses, and the other elements and quantities are unchecked at this one. Measured with Mg alone, in other stacks: −0.2 V (Ritzenthaler et al., ICICDT 2015) and −0.5 V (Sato et al., VLSI Symposium 2008), both at unknown doses. No measured shift was compared for V.", "limits": "There is no silicon channel, gate metal or fixed charge, and the layer was put at the interface by hand. The potentials have no explicit long-range electrostatics. PET-MAD's energies favour large dipoles more than r²SCAN's do, so it probably exaggerates differences between layers. The slab's free faces can set its gap. The melt's height is fixed by an assumed volume for each oxide, which the added thickness mostly repeats.", "note": "This is one small glass. Its step scatters from glass to glass by 0.6 to 1.2 V, depending on the layer, so only the mean of many is a prediction. A state's shares are as the DFT code divides it among the atoms, and another division would give other shares.", "zero_of_the_shifts": "The blank only adds HfO₂ to HfO₂, which should shift nothing, yet its vacuum step lies 0.21 ± 0.05 V from that of the stack with no layer, for an unknown cause. So the zero of these shifts is unsure by about that much, and those from the blank were mostly more negative than the measured ones. This layer's mean shift is negative from the blank and positive from the stack with no layer, so the calculation doesn't show which way it moves a threshold.", "threshold_shift_of_all_cells_V": {"mean": -0.188, "standard_error": 0.069, "cells": 125, "mean_from_the_stack_with_no_layer": 0.022}, "r2SCAN": {"vacuum_step_hafnia_less_silica_eV": -1.589, "slab_gap_eV": 2.872, "highest_filled_state_shares": {"O": 0.96, "Si": 0.01, "Hf": 0.04, "Mg": 0.0, "V": 0.0}, "lowest_empty_state_shares": {"O": 0.28, "Si": 0.0, "Hf": 0.05, "Mg": 0.0, "V": 0.67}, "threshold_shift_V": 0.218, "largest_force_left_eV_per_angstrom": 0.096, "dopants": {"Mg": {"effective_coordination_number": 3.84, "oxygen_bond_angstrom": 2.045, "share_of_its_oxygens_on_Si": 0.25, "share_of_its_oxygens_on_Hf": 0.75}, "V": {"effective_coordination_number": 3.83, "oxygen_bond_angstrom": 1.712, "share_of_its_oxygens_on_Si": 0.0, "share_of_its_oxygens_on_Hf": 0.88}}, "Si_O_Si_bridges": 45, "oxygens_on_one_Si": 6, "O_O_bonds": 0}, "structure_from_the_learned_potentials": {"cell_angstrom": [10.5, 10.5, 28.0], "elements": "O O O O O O O O O Si O O Si Si O Si Si Si O O O O O O O Si O O O O O Si O O O O O O O O O O Si Si Si O Si O O O Si O O O Si Si O O Si Si Si O Si O Si Si O O Si O Si Si O Hf O O O O O O O Hf Hf O O O Hf Hf O Hf O O O Hf Hf O Hf O O O Hf O O O O O O Hf O O O O Hf O O Hf O Hf Hf O O O O Hf O Hf O O O O O Hf O Hf Hf O Hf Hf O Hf O Hf O O O O Mg O O V Mg O O V O", "tags": "10010001001010111010110111011000110111100011001000000010111011111011000022212112122111212112221111111212121121222111112212211211122222122122212211111111111", "positions_angstrom": [[4.318, 2.968, 8.759], [7.977, 2.748, 7.014], [0.426, 9.484, 7.596], [2.538, 1.891, 13.4], [2.584, 2.646, 5.886], [4.185, 0.449, 6.347], [9.515, 9.741, 5.409], [1.809, 5.795, 10.12], [2.039, 4.202, 7.913], [7.746, 1.691, 8.209], [0.75, 0.676, 11.748], [6.371, 1.012, 7.752], [3.205, 1.844, 9.273], [0.568, 9.525, 5.97], [4.433, 5.066, 18.37], [5.061, 4.342, 9.337], [2.293, 6.583, 11.458], [9.56, 9.828, 8.384], [6.554, 10.469, 10.372], [1.297, 8.131, 5.472], [8.352, 6.093, 10.336], [4.074, 0.613, 9.82], [8.597, 4.931, 5.772], [9.873, 9.064, 12.482], [7.573, 2.262, 9.708], [0.419, 4.744, 13.011], [0.085, 3.268, 6.384], [7.82, 7.31, 12.553], [1.582, 5.795, 12.655], [8.351, 9.051, 7.628], [9.152, 0.88, 8.214], [5.559, 10.349, 7.005], [4.836, 3.671, 13.522], [2.06, 8.204, 11.33], [2.138, 6.81, 7.648], [2.368, 2.345, 10.591], [9.813, 9.608, 9.962], [6.375, 2.17, 11.998], [8.436, 4.393, 14.734], [9.245, 4.48, 8.356], [2.243, 1.184, 8.039], [7.773, 6.522, 7.723], [8.13, 5.857, 11.925], [3.589, 8.459, 11.999], [9.147, 3.828, 6.848], [1.614, 5.299, 5.59], [5.795, 3.7, 12.213], [8.038, 7.598, 5.387], [1.598, 0.23, 5.637], [6.657, 4.666, 8.983], [1.607, 3.85, 6.394], [4.051, 5.562, 8.906], [10.165, 6.702, 6.752], [6.602, 9.758, 5.866], [7.275, 1.291, 10.977], [1.216, 6.734, 6.313], [0.657, 3.288, 12.369], [3.816, 6.791, 12.06], [5.135, 9.914, 9.78], [2.69, 1.112, 6.469], [8.75, 8.347, 13.402], [0.792, 6.778, 16.551], [9.924, 10.293, 11.438], [4.659, 8.832, 10.841], [1.624, 2.02, 12.028], [8.066, 5.465, 8.904], [4.926, 4.131, 10.936], [8.656, 0.808, 11.657], [8.619, 6.443, 6.351], [5.19, 9.317, 8.237], [2.451, 5.576, 8.661], [8.099, 9.102, 6.016], [5.566, 3.861, 20.796], [4.097, 7.361, 22.183], [2.801, 2.114, 22.558], [6.989, 5.41, 18.899], [5.243, 9.111, 22.609], [1.596, 5.619, 18.952], [7.184, 0.384, 16.784], [8.096, 3.862, 20.606], [4.626, 0.974, 15.199], [6.683, 5.611, 21.087], [1.432, 2.114, 21.083], [7.124, 2.003, 14.608], [9.335, 8.764, 18.151], [3.567, 9.349, 13.302], [1.433, 9.113, 21.081], [0.55, 2.343, 16.959], [10.494, 2.111, 22.61], [8.298, 0.184, 18.519], [4.241, 6.116, 15.74], [2.802, 9.116, 22.556], [2.8, 5.617, 22.557], [4.096, 0.361, 22.186], [8.665, 4.092, 18.549], [1.505, 2.188, 18.835], [3.758, 2.731, 14.83], [4.529, 10.461, 17.75], [7.403, 3.544, 17.023], [3.954, 2.222, 18.633], [6.514, 0.012, 14.961], [2.846, 7.363, 20.599], [5.621, 7.349, 17.58], [5.241, 5.61, 22.609], [9.436, 7.48, 14.571], [8.051, 5.614, 22.562], [6.875, 1.849, 18.984], [2.744, 0.358, 18.394], [0.316, 3.864, 20.797], [5.017, 3.365, 16.355], [0.317, 7.363, 20.796], [10.495, 9.113, 22.609], [9.347, 7.362, 22.189], [9.527, 5.294, 12.469], [9.442, 1.901, 18.249], [5.837, 5.188, 17.045], [0.539, 4.868, 14.634], [2.879, 3.984, 18.517], [4.095, 3.86, 22.187], [8.097, 0.363, 20.604], [6.959, 9.189, 19.017], [8.053, 2.115, 22.564], [8.098, 7.362, 20.604], [9.569, 5.924, 15.747], [9.425, 6.119, 18.62], [6.684, 2.113, 21.089], [10.054, 4.169, 17.08], [2.31, 3.669, 16.416], [1.573, 9.149, 18.905], [2.846, 0.363, 20.6], [5.568, 0.363, 20.797], [9.349, 0.361, 22.187], [0.318, 0.363, 20.793], [1.432, 5.614, 21.083], [0.571, 7.376, 18.409], [5.243, 2.112, 22.613], [6.684, 9.112, 21.086], [5.51, 1.691, 17.543], [5.57, 7.362, 20.796], [9.346, 3.862, 22.19], [8.052, 9.115, 22.562], [7.731, 7.395, 18.406], [2.844, 3.863, 20.602], [10.494, 5.613, 22.611], [3.129, 8.588, 16.357], [5.564, 8.736, 15.232], [3.037, 10.132, 14.981], [6.988, 4.787, 12.305], [7.838, 9.562, 13.958], [8.236, 2.919, 15.46], [2.136, 5.618, 15.659], [1.93, 0.824, 16.528], [7.722, 6.302, 16.581], [4.591, 7.787, 16.245], [9.692, 2.0, 15.467]]}, "structure_after_r2SCAN": {"cell_angstrom": [10.5, 10.5, 28.0], "elements": "O O O O O O O O O Si O O Si Si O Si Si Si O O O O O O O Si O O O O O Si O O O O O O O O O O Si Si Si O Si O O O Si O O O Si Si O O Si Si Si O Si O Si Si O O Si O Si Si O Hf O O O O O O O Hf Hf O O O Hf Hf O Hf O O O Hf Hf O Hf O O O Hf O O O O O O Hf O O O O Hf O O Hf O Hf Hf O O O O Hf O Hf O O O O O Hf O Hf Hf O Hf Hf O Hf O Hf O O O O Mg O O V Mg O O V O", "tags": "10010001001010111010110111011000110111100011001000000010111011111011000022212112122111212112221111111212121121222111112212211211122222122122212211111111111", "positions_angstrom": [[4.315, 2.969, 8.733], [7.977, 2.748, 7.014], [0.426, 9.484, 7.596], [2.477, 1.832, 13.251], [2.584, 2.646, 5.886], [4.185, 0.449, 6.347], [9.515, 9.741, 5.409], [1.8, 5.726, 10.12], [2.039, 4.202, 7.913], [7.746, 1.691, 8.209], [0.744, 0.502, 11.666], [6.371, 1.012, 7.752], [3.218, 1.834, 9.245], [0.568, 9.525, 5.97], [4.323, 4.604, 18.29], [5.06, 4.334, 9.331], [2.293, 6.41, 11.506], [9.56, 9.828, 8.384], [6.53, 10.365, 10.392], [1.297, 8.131, 5.472], [8.378, 6.06, 10.337], [4.104, 0.627, 9.813], [8.597, 4.931, 5.772], [9.849, 8.9, 12.481], [7.576, 2.197, 9.73], [0.383, 4.509, 12.912], [0.085, 3.268, 6.384], [7.774, 7.164, 12.556], [1.658, 5.472, 12.647], [8.351, 9.051, 7.628], [9.152, 0.88, 8.214], [5.559, 10.349, 7.005], [4.863, 3.494, 13.516], [1.984, 8.023, 11.474], [2.138, 6.81, 7.648], [2.32, 2.296, 10.521], [9.762, 9.507, 9.947], [6.353, 2.056, 11.97], [8.388, 3.937, 14.589], [9.245, 4.48, 8.356], [2.243, 1.184, 8.039], [7.773, 6.522, 7.723], [8.121, 5.739, 11.898], [3.553, 8.326, 12.002], [9.147, 3.828, 6.848], [1.614, 5.299, 5.59], [5.786, 3.58, 12.185], [8.038, 7.598, 5.387], [1.598, 0.23, 5.637], [6.657, 4.666, 8.983], [1.607, 3.85, 6.394], [4.051, 5.562, 8.906], [10.165, 6.702, 6.752], [6.602, 9.758, 5.866], [7.274, 1.187, 10.97], [1.216, 6.734, 6.313], [0.48, 3.086, 12.186], [3.832, 6.666, 12.035], [5.098, 9.874, 9.781], [2.69, 1.112, 6.469], [8.776, 8.12, 13.414], [0.691, 6.297, 16.461], [9.889, 10.14, 11.441], [4.525, 8.789, 10.795], [1.546, 1.892, 11.903], [8.066, 5.465, 8.904], [4.913, 4.067, 10.925], [8.63, 0.664, 11.676], [8.619, 6.443, 6.351], [5.19, 9.317, 8.237], [2.451, 5.576, 8.661], [8.099, 9.102, 6.016], [5.442, 3.335, 20.665], [3.973, 6.836, 22.052], [2.677, 1.589, 22.427], [6.893, 4.914, 18.774], [5.119, 8.585, 22.478], [1.474, 5.082, 18.828], [6.999, -0.115, 16.668], [7.972, 3.337, 20.475], [4.501, 0.645, 15.146], [6.559, 5.085, 20.956], [1.308, 1.588, 20.952], [7.01, 1.586, 14.554], [9.21, 8.264, 18.023], [3.604, 9.187, 13.326], [1.31, 8.587, 20.95], [0.439, 1.863, 16.816], [10.371, 1.585, 22.479], [8.15, -0.308, 18.38], [4.179, 5.613, 15.61], [2.678, 8.59, 22.425], [2.676, 5.091, 22.426], [3.973, -0.165, 22.055], [8.577, 3.591, 18.42], [1.369, 1.688, 18.709], [3.731, 2.438, 14.708], [4.314, 9.955, 17.535], [7.322, 3.091, 16.896], [3.826, 1.698, 18.546], [6.349, -0.408, 14.84], [2.723, 6.837, 20.468], [5.508, 6.867, 17.47], [5.118, 5.085, 22.478], [9.435, 7.172, 14.536], [7.927, 5.088, 22.431], [6.729, 1.319, 18.847], [2.582, -0.13, 18.297], [0.192, 3.338, 20.666], [4.911, 2.924, 16.328], [0.194, 6.838, 20.665], [10.371, 8.587, 22.478], [9.224, 6.837, 22.058], [9.54, 5.223, 12.439], [9.313, 1.41, 18.098], [5.737, 4.719, 16.961], [0.47, 4.495, 14.528], [2.792, 3.49, 18.389], [3.972, 3.335, 22.056], [7.973, -0.163, 20.473], [6.828, 8.69, 18.885], [7.929, 1.589, 22.432], [7.974, 6.836, 20.473], [9.469, 5.511, 15.614], [9.316, 5.616, 18.474], [6.56, 1.587, 20.958], [9.933, 3.681, 16.92], [2.224, 3.206, 16.282], [1.449, 8.642, 18.788], [2.722, -0.163, 20.469], [5.445, -0.163, 20.665], [9.225, -0.164, 22.056], [0.194, -0.163, 20.661], [1.308, 5.089, 20.952], [0.465, 6.865, 18.309], [5.119, 1.586, 22.482], [6.561, 8.587, 20.955], [5.342, 1.184, 17.409], [5.447, 6.836, 20.664], [9.223, 3.336, 22.059], [7.928, 8.589, 22.43], [7.626, 6.91, 18.28], [2.72, 3.337, 20.471], [10.37, 5.087, 22.48], [3.01, 8.002, 16.221], [5.47, 8.272, 15.11], [2.98, 9.715, 15.085], [7.007, 4.642, 12.256], [7.868, 9.294, 14.034], [8.181, 2.48, 15.356], [2.06, 5.201, 15.555], [1.759, 0.294, 16.431], [7.612, 5.85, 16.439], [4.512, 7.288, 16.109], [9.608, 1.504, 15.321]]}, "run_times": ["melt and quench of 2 cells with the learned potential PET-MAD, 64 runs (155 atoms): 1,816 to 5,618 s each on 4 vCPUs (AMD EPYC, Intel Xeon).", "r²SCAN relaxation, 128 runs (155 atoms): 90 to 798 s each on 16 vCPUs (AMD EPYC, Intel Xeon).", "HSE06 single point, 4 runs (155 atoms): 434 to 780 s each on 16 vCPUs (AMD EPYC)."]}